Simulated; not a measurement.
{"property": "capture of carriers at a defect's level", "host": "diamond", "formula": "C", "space_group": "Fd-3m", "defect": "Os on a site of C", "symbol": "Os_C", "level": "(0/-1)", "series": ["Capture at the levels of Os_C in diamond", "Capture at the (0/-1) level of Os_C in diamond, alone and with a neighbouring defect", "Capture at the (0/-1) level of defects on a site of C in diamond", "Capture at the (0/-1) level of Os on a group-IV site, in several hosts"], "method": "Every value is calculated by DFT, and not measured, in our plane-wave PAW DFT code. Each is under its method's name: the screened hybrid HSE06; DD-r²SCAN, which is r²SCAN with a share of 1/ε∞ = 0.173 of unscreened exact exchange; the middle-range hybrid HISS; or plain r²SCAN, whose gap is too narrow. The cell has 216 sites, on r²SCAN's lattice, with a shifted 2×2×2 k-mesh and smooth cutoffs centred on 390 eV (HSE06 and HISS) and 540 eV (DD-r²SCAN and r²SCAN). Each charge's start came from a search of many sites, shapes and spins in r²SCAN and HSE06. HSE06 relaxed those starts. To find two states that a downhill path joins, one charge's structure is then given the other charge and relaxed. Each method relaxed both states at those spins, and followed each along the line through the minima, with closed shells kept unpolarised. Lower electronic states were searched for at both minima's structures, and not at the other points. The points take a looser SCF tolerance than the default, which moved a test's energy by under 0.2 meV. Where the carrier leaves its orbital on the defect, the difference of the two curves is extended as a straight line. Levels have Kumagai and Oba's correction (Phys. Rev. B 89, 195205), and count from that method's own band edges. Cross-sections follow Alkauskas, Yan and Van de Walle (Phys. Rev. B 90, 075202), on each method's anharmonic curves. All take HSE06's electron–phonon coupling with the bands within 26 meV of the edge, uncorrected for the cell's charge, and a point charge's Sommerfeld factor at HSE06's harmonic mean mass. That analysis is by our own code. There is no spin–orbit coupling, dispersion term, vibrational entropy or narrowing of the gap by vibrations.", "lab_check": {"result": "This kind missed most of the marks that were set before it was compared with measurements. Only its levels passed. The figures are HSE06's, mostly for Si, Ge and GaN, and no gate oxide or silicon nitride was checked.", "levels": "Passed in HSE06 and DD-r²SCAN, and missed in the other two. 55 of 57 were found, and missed by 0.13 eV on average (10% of the gap), and by up to 0.67. DD-r²SCAN's missed by 0.13, HISS's by 0.18 and r²SCAN's by 0.28. Differences within a host missed by 0.14 eV, which is 90% of their mean size, though those over 0.2 eV had the right sign in 93% of pairs. The only three in oxides (Ga₂O₃ and ZnO) were all about 0.4 eV too shallow (34 to 71% of their depth). HSE06's gaps of GaN and AlN are 8% too narrow, and the other hybrids' 5 to 16% too wide. Oxides' gaps may be further off.", "relaxation_energies": "Missed. 20 were too large by 0.17 eV on average (53% of the measured mean), as an offset and not a factor, and the other hybrids' were larger still. In GaN about 0.07 eV of that comes from how the measured ones are defined. Changes within a host were good to 28%, and those over 0.1 eV had the right sign in 96% of pairs. Ten phonon energies were 37% too low, largely as they leave out the ions beyond the cell.", "light": "Missed. All 16 energies were too low, by 0.45 eV on average (17%; DD-r²SCAN's missed by 12% and HISS's by 11%) and by up to 1.3 in ZnO, though changes over 0.2 eV within a host all had the right sign. Ten widths in GaN were within 11% on average, but their order was unreliable.", "cross_sections": "Missed badly. 30 of 44 got a value. The 16 that release under three times their relaxation energy were off by a median factor of 10, and by up to 10⁵. The other 14 were off by a median factor of about 6,000, and by up to 10¹⁰ or more, nearly all too low, as were all 7 at attractive centres.", "barriers": "Missed. The cross-sections' own had a value for only 11, which missed by 0.02 eV on average, or as much as their size. Of the 16 classical barriers on the curves, 8 were under 0.1 eV, and the rest were 0.12 to 2.3 eV. So a high barrier or a small cross-section here doesn't show that the real capture is slow."}, "known_error": "A random sample, of 69 levels of 25 defects, was repeated in HSE06 in a cell about twice as large, at one k-point. In gaps over 2 eV the levels moved by 0.3% of the gap on average, the relaxation energies by 1.5% of their mean and the barriers by 5% of theirs. In narrower gaps those were 1.3%, 7% and 27%, the last mostly in a few cases. Cross-sections typically moved under twofold, but at worst by over 10⁵ (in Ge). By the later, fuller set of those repeats, about one in nine distances between the minima, and one in seven Huang–Rhys factors, moved by 10% or more. Searching 26 crossings in all coordinates changed their barriers by about 20% of their mean, and lowered 5 by over 0.1 eV. In a small cell, VASP's HSE06 repeated 172 sums of the two relaxation energies to 0.3% of their mean in the wider gaps, and to 0.5% in the narrower. In one more it ended in another electronic state, and was 55% higher. A barrier that rests on an extended curve is rough. Searching 47 defects again, with three times the random moves, found a state that was over 0.1 eV lower at 5 of their 154 stable charges (3%), all in oxides.", "definitions": "Q is the mass-weighted distance along the straight line from the higher charge's minimum (x = 0) to the lower's (x = 1). A charge's relaxation energy is its energy at the other's structure above its own minimum. Its phonon energy is from the cell's curvature along Q about that minimum, and its Huang–Rhys factor counts the phonons in its relaxation. A barrier on the curves is the least classical energy at which the two states meet, with the carrier at its band's edge. Tunnelling or a crossing off the line can make a real activation energy far lower, and a repulsive centre's field adds to it. Marcus's is (released − λ)²/4λ, for the mean relaxation energy λ, where the two are within twofold. A capture is inverted if it releases more than the final charge's relaxation energy. Light's energies are vertical ones, between the level and that band's edge. They're given where they lie in the gap and both charges keep the carrier on the defect, and don't show that it glows. A width is at half height, for a Gaussian. It takes one vibration along the line for all those in the cell, and so is narrower than they would give wherever soft and stiff ones both take part. A cross-section is for direct capture by many phonons alone, into one final structure, and is the coefficient over √(3kT/m), with the density-of-states mass. It leaves out capture through excited or hydrogen-like states, other vibrations, Auger capture and light, so a real one can be far larger. The carrier is taken to be in its band, though many oxides trap holes by themselves. A host's atom between the sites, with an empty site beside it, has sometimes just swung aside by about 1 Å, with its bonds whole. A small v is a vacancy.", "notes_with_values_in_HSE06_unless_they_name_another_method": ["Some of these results are doubtful; see the notes after them."], "band_gap_eV": {"HSE06": 5.29, "DD-r²SCAN": 5.59, "HISS": 6.02, "r²SCAN": 4.36}, "level_above_valence_band_eV": {"HSE06": 5.07, "DD-r²SCAN": 5.25, "HISS": 5.55, "r²SCAN": 4.54}, "distance_between_the_minima_u½Å": {"HSE06": 1.98, "DD-r²SCAN": 1.91, "HISS": 2.0, "r²SCAN": 1.69}, "longest_move_of_an_atom_Å": {"HSE06": 0.13, "DD-r²SCAN": 0.13, "HISS": 0.13, "r²SCAN": 0.12}, "states": [{"charge": 0, "net_spin_μB": 0, "structure_in_HSE06": "One Os lies on a 4-fold site of C, with 12 C at 1.82 to 2.59 Å. Only an atom's twelve nearest neighbours are counted, and others may be as near as the last.", "relaxation_energy_eV": {"HSE06": 0.34, "DD-r²SCAN": 0.34, "HISS": 0.37, "r²SCAN": 0.27}, "phonon_energy_meV": {"HSE06": 28, "DD-r²SCAN": 29, "HISS": 29, "r²SCAN": 29}, "Huang_Rhys_factor": {"HSE06": 12.0, "DD-r²SCAN": 12.0, "HISS": 13.0, "r²SCAN": 9.3}}, {"charge": -1, "net_spin_μB": 1, "structure_in_HSE06": "One Os lies on a 4-fold site of C, with 12 C at 1.82 to 2.58 Å. Only an atom's twelve nearest neighbours are counted, and others may be as near as the last.", "relaxation_energy_eV": {"HSE06": 0.24, "DD-r²SCAN": 0.24, "HISS": 0.28, "r²SCAN": 0.11}, "phonon_energy_meV": {"HSE06": 23, "DD-r²SCAN": 24, "HISS": 24, "r²SCAN": 23}, "Huang_Rhys_factor": {"HSE06": 10.0, "DD-r²SCAN": 10.0, "HISS": 11.0, "r²SCAN": 4.7}}], "electron_capture": {"reaction": "Os_C(0) + e⁻ → Os_C(-1)", "centre": "neutral", "energy_released_eV": {"HSE06": 0.22, "DD-r²SCAN": 0.34, "HISS": 0.46, "r²SCAN": -0.18}, "barrier_rests_on_an_extended_curve_in": "DD-r²SCAN and HISS", "barrier_on_the_curves_eV": {"HSE06": 0.0, "DD-r²SCAN": 0.01, "HISS": 0.05}, "Marcus's_barrier_eV": {"HSE06": 0.0, "DD-r²SCAN": 0.0, "HISS": 0.02}, "emitted_light_eV": {"DD-r²SCAN": 0.09, "HISS": 0.19}, "absorbed_light_that_frees_the_carrier_eV": {"HSE06": 0.56, "DD-r²SCAN": 0.68, "HISS": 0.83, "r²SCAN": 0.09}, "direct_multiphonon_cross_section_at_300_K_cm²": {"HSE06": 1.3e-14, "DD-r²SCAN": 1.1e-14, "HISS": 4.8e-15}, "its_range_among_the_hybrids_in_decades": 0.4, "in_HSE06": {"coupling_eV_per_u½Å": 0.036, "coupling_taken_at": "Os_C(-1)", "Sommerfeld_factor_at_300_K": 1.0, "coefficient_at_300_K_cm³_per_s": 2.2e-07, "cross_section_cm²": {"150 K": 2.3e-14, "450 K": 8.9e-15}, "its_activation_energy_near_300_K_eV": -0.02}}, "hole_capture": {"reaction": "Os_C(-1) + h⁺ → Os_C(0)", "centre": "attractive", "energy_released_eV": {"HSE06": 5.07, "DD-r²SCAN": 5.25, "HISS": 5.55, "r²SCAN": 4.54}, "barrier_on_the_curves_eV": {"HSE06": "over 2.5", "DD-r²SCAN": "over 2.5", "HISS": "over 2.5", "r²SCAN": "over 2.5"}, "Marcus's_barrier_eV": {"HSE06": "over 2.5", "DD-r²SCAN": "over 2.5", "HISS": "over 2.5"}, "emitted_light_eV": {"HSE06": 4.74, "DD-r²SCAN": 4.91, "HISS": 5.19, "r²SCAN": 4.27}, "its_width_at_0_K_eV": {"HSE06": 0.23, "DD-r²SCAN": 0.24, "HISS": 0.25, "r²SCAN": 0.22}, "absorbed_light_that_frees_the_carrier_eV": {"DD-r²SCAN": 5.49, "HISS": 5.83}, "doubts_on_the_cross_section": "In HSE06 the capture releases over three times its relaxation energy, where one vibration gives far too little, and other routes usually take over. The coupling is that of one of several orbitals of nearly the same energy, so the carrier's own may differ. An attractive centre often captures much faster through its hydrogen-like states.", "direct_multiphonon_cross_section_at_300_K_cm²": {"HSE06": "under 1e-24", "DD-r²SCAN": "under 1e-24", "HISS": "under 1e-24", "r²SCAN": "under 1e-24"}, "in_HSE06": {"coupling_eV_per_u½Å": 0.011, "coupling_taken_at": "Os_C(0)", "Sommerfeld_factor_at_300_K": 16.0}}, "agreement_between_methods": {"the_level_lies": {"in the gap's upper half": "HSE06, DD-r²SCAN and HISS", "outside the gap": "r²SCAN"}, "the_lower_barrier_on_the_curves_is": {"the electron's": "HSE06, DD-r²SCAN, HISS and r²SCAN"}, "the_electron's_capture_is": {"not inverted": "HSE06 and r²SCAN", "inverted": "DD-r²SCAN and HISS"}, "the_hole's_capture_is": {"inverted": "HSE06, DD-r²SCAN, HISS and r²SCAN"}, "range_of_λ_among_the_hybrids_as_percent_of_its_mean": 12}, "atoms_in_HSE06": {"orbital_that_takes_the_carrier": "By Löwdin's projections at x = 0.5 and one k-point, which can make like atoms differ, it has 32% on Os1 (mostly d) and 22% on C3 (mostly p), and 6% on the half of the atoms that is furthest from the defect.", "bonds_and_near_distances_that_change_most_Å_from_0_to_-1": ["C6–Os1 2.589 → 2.697", "C5–Os1 2.589 → 2.697", "C10–Os1 2.589 → 2.697", "C9–Os1 2.589 → 2.492", "C7–Os1 2.589 → 2.492", "C8–Os1 2.589 → 2.492"], "columns": "atom | place at x = 0, in Å from the defect's middle | move to x = 1, in Å | moments at x = 0 and 1, in μB", "nearest_atoms": ["Os1 | 0.00 0.00 0.00 | -0.08 0.08 -0.08 | 0.00 0.32", "C1 | 1.05 -1.05 -1.05 | 0.00 0.00 0.04 | 0.00 0.03", "C2 | -1.05 -1.05 1.05 | 0.04 0.00 0.00 | 0.00 0.03", "C3 | -1.05 1.05 -1.05 | -0.08 0.08 -0.08 | 0.00 0.13", "C4 | 1.05 1.05 1.05 | 0.00 -0.04 0.00 | 0.00 0.03", "C5 | 1.83 0.02 1.83 | 0.00 -0.01 0.00 | 0.00 0.02", "C6 | 1.83 -1.83 -0.02 | 0.00 0.00 0.01 | 0.00 0.02", "C7 | -0.02 1.83 -1.83 | 0.01 0.01 -0.01 | 0.00 0.02", "C8 | -1.83 0.02 -1.83 | -0.01 -0.01 -0.01 | 0.00 0.02", "C9 | -1.83 1.83 -0.02 | -0.01 0.01 0.01 | 0.00 0.02", "C10 | -0.02 -1.83 1.83 | 0.01 0.00 0.00 | 0.00 0.02"]}, "curves_in_HSE06": {"columns": "x | Q in u½Å | the cell's energy in eV above its own minimum, of Os_C(0) | of Os_C(-1). Brackets mark a point that the curve leaves out, as one charge's electrons are changing their state there or before it, and a dash one that wasn't obtained.", "points": ["-2.54 | -5.02 | 2.590 | –", "-1.88 | -3.72 | 1.404 | –", "-1.26 | -2.49 | 0.612 | –", "-0.63 | -1.25 | 0.149 | (0.282)", "0.00 | 0.00 | 0.000 | 0.236", "0.25 | 0.49 | 0.022 | 0.134", "0.50 | 0.99 | 0.087 | 0.060", "0.75 | 1.48 | 0.192 | 0.015", "1.00 | 1.98 | 0.335 | 0.000", "1.76 | 3.47 | 0.996 | 0.149", "2.51 | 4.96 | 1.982 | 0.619", "3.23 | 6.39 | 3.264 | 1.423", "3.95 | 7.81 | 4.908 | 2.623"]}, "host_crystal": {"primitive_cell_Å": ["0.0000 1.7799 -1.7799", "-1.7799 -1.7799 0.0000", "0.0000 1.7799 1.7799"], "supercell_matrix": [[-3, 0, 3], [-3, 0, -3], [-3, -6, -3]], "nearest_image_Å": 10.7, "means_over_directions_in_r²SCAN": {"optical_permittivity": 5.78, "static_permittivity": 5.78}, "masses_of_one_band_and_valley_in_HSE06": {"electron": {"density_of_states": 0.48, "harmonic_mean": 0.37}, "hole": {"density_of_states": 0.61, "harmonic_mean": 0.33}}}, "notes_on_the_results": {"notes_with_values_in_HSE06_unless_they_name_another_method": ["In r²SCAN the level lies outside the gap, so one of the two charges would give up its carrier to a band.", "In r²SCAN the curves leave out one or more points at or between the minima, from where the energy or slope breaks from their trend, so barriers beyond that are less sure."]}, "run_times": ["HSE06 relaxation and search for lower electronic states in our DFT code, 3 runs (216 atoms): 20 to 25 s each on one H100.", "HSE06 in our DFT code: both charges' relaxations, the points of both curves, and the searches for lower electronic states (216 atoms): 195 s on one H100.", "HSE06 relaxation of the perfect supercell, and band edges in the primitive cell, in our DFT code (216 atoms): 9 s on one H200.", "HSE06 electron–phonon couplings with the band edges in our DFT code (216 atoms): 117 s on one H100.", "DD-r²SCAN in our DFT code: both charges' relaxations, the points of both curves, and the searches for lower electronic states (216 atoms): 395 s on one H100.", "DD-r²SCAN relaxation of the perfect supercell, and band edges in the primitive cell, in our DFT code (216 atoms): 15 s on one H100.", "HISS in our DFT code: both charges' relaxations, the points of both curves, and the searches for lower electronic states (216 atoms): 228 s on one H100.", "HISS relaxation of the perfect supercell, and band edges in the primitive cell, in our DFT code (216 atoms): 27 s on one H200.", "r²SCAN in our DFT code: both charges' relaxations, the points of both curves, and the searches for lower electronic states (216 atoms): 1,867 s on 32 vCPUs (AMD EPYC 9755).", "r²SCAN relaxation of the perfect supercell, and band edges in the primitive cell, in our DFT code (216 atoms): 38 s on 32 vCPUs (Intel Xeon)."]}